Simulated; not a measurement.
{"formula": "Ag4In2Ga", "space_group": "P3m1", "property": "Bader charges", "method": {"name": "r²SCAN, with Bader's analysis of the density", "program": "our DFT code", "known_error": "In our tests on over 100 crystals, our DFT code's and VASP's mean charges of an element differed by 0.01 e in the median, and by about 0.3 e at most, in perchlorates, where our DFT code's match a calculation with all the electrons."}, "notes": ["Sites are numbered by element in the order of the structure's list, and are given only where an element's atoms differ by 0.05 e or more.", "A Bader charge is not an oxidation state: in a salt it's usually smaller, and in an alloy it also counts how the atoms share the space.", "Our own script averages the atoms' charges, and gives any maximum of the density on a bond between two like atoms of a non-metal or metalloid to those atoms.", "Electrons between the atoms, as in an electride, count as an atom's unless the density has a maximum there."], "values": {"mean_charges_e": {"Ag": -0.14, "In": 0.18, "Ga": 0.2}, "charges_of_unlike_sites_e": {"Ag1": -0.19, "Ag2": -0.09, "Ag3": -0.1, "Ag4": -0.19}, "mean_basin_volumes_Å3": {"Ag": 19.2, "In": 20.3, "Ga": 16.4}}, "structure": {"cell": {"a": 3.111, "c": 15.944}, "sites": [["Ag", "1a", 0, 0, 0], ["Ag", "1a", 0, 0, 0.2607], ["Ag", "1b", "1/3", "2/3", 0.4018], ["Ag", "1b", "1/3", "2/3", 0.6996], ["In", "1c", "2/3", "1/3", 0.5502], ["In", "1c", "2/3", "1/3", 0.8494], ["Ga", "1c", "2/3", "1/3", 0.1311]], "relaxed_in": "r²SCAN", "starting_structure": "a calculated one from the Alexandria database"}, "ground_state": {"method": "r²SCAN", "program": "our DFT code", "energy_above_hull_meV_per_atom": 82, "magnetic_order": "none"}, "run_times": {"this_property": ["Our DFT code, r²SCAN single point with Bader charges (7 atoms, 729 k-points): 26 s on 4 vCPUs (AMD EPYC)."]}}